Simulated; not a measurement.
{"formula": "ScTaIr2Sb2", "space_group": "Pmn2_1", "property": "spin–orbit splittings at the band edges", "method": {"name": "r²SCAN with spin–orbit coupling", "program": "dft", "known_error": "In our tests on 11 semiconductors with no atom heavier than tellurium, r²SCAN's split-off energies were typically 5% under the measured ones (in Carrier and Wei, arXiv:cond-mat/0403409), while its gaps are usually too narrow, and its spin splittings have had only one test against measurement (Sakano et al., arXiv:1205.3005)."}, "notes": ["The bands, and so the gap, were made self-consistent with spin–orbit coupling, with no atom moved.", "Coordinates of k are in the reciprocal axes of the conventional cell.", "The remaining notes are on the crystal's structure and ground state.", "With spin–orbit coupling a gap in r²SCAN is usually too narrow, so it needn't be nearer the real one than the gap without."], "caution": "The crystal's structure or ground state is in some doubt; see the notes after the results.", "values": {"r²SCAN_gap_without_the_coupling_eV": 0.86, "r²SCAN_gap_with_the_coupling_eV": 0.72, "valence_top_at": "Γ", "conduction_bottom_at": "near k = (0.44, 0, 0)", "valence_spin_splitting_meV": 0, "valence_spin_splitting_coefficient_α_eV_Å": 0.08, "conduction_spin_splitting_meV": 150, "conduction_spin_splitting_coefficient_α_eV_Å": 1.1}, "structure": {"cell": {"a": 4.419, "b": 8.841, "c": 6.244}, "sites": [["Sc", "2a", 0, 0.1243, 0], ["Ta", "2a", 0, 0.623, 0.013], ["Ir", "2a", 0, 0.3865, 0.2726], ["Ir", "2a", 0, 0.8612, 0.2415], ["Sb", "2a", 0, 0.12, 0.4972], ["Sb", "2a", 0, 0.6315, 0.5181]], "relaxed_in": "r²SCAN", "starting_structure": "a calculated one from the Open Quantum Materials Database"}, "ground_state": {"method": "r²SCAN", "program": "dft", "energy_above_hull_meV_per_atom": 0, "magnetic_order": "none"}, "notes_on_the_results": {"notes": ["Without the coupling, neither edge is a threefold level that lies clear of the other bands, so no split-off energy is given.", "Spins at the valence edge: the band's two branches lie within 1 meV of each other. Near Γ they part by 2αk, with a linear coefficient α of 0.08 eV Å across [0 0 1] and next to nothing along it. The spins circle round the point at right angles to k, in Rashba's pattern. Their component along any one axis makes up at most 59% of their squared length, with each direction of k weighted by its splitting squared. But the spin–orbit field that splits the branches keeps less to one axis than the spins do, since they follow it more fully along some axes than along others. The field's share, which is the largest α² over the sum of α² along α's three principal axes, is 50%, and counts as the overall share. Rashba's pattern makes up 99% of the spins' squared length, with the same weights.", "Spins at the conduction edge: the band's two branches lie 153 meV apart. The edge lies 0.089 Å⁻¹ from the zone-boundary point k = (0.5, 0, 0), where time reversal makes them meet, and 54 meV lower than the band there. Near that point they part by 2αk, with a linear coefficient α of 1.15 eV Å along [1 0 0] and next to nothing across it. The spins keep mostly to one axis, along [0 1 0]. Their component along it makes up 100% of their squared length, with each direction of k weighted by its splitting squared. Rashba's pattern makes up 50% of the spins' squared length, with the same weights.", "The remaining notes are on the crystal's structure and ground state.", "Without spin–orbit coupling, a narrow gap in r²SCAN of a compound of Sb, Te, Hg or Tl can be too wide as well as too narrow."]}, "run_times": {"this_property": ["r²SCAN+SOC single point with band energies (12 atoms, 72 k-points, with a search for the band edges over many further k-points): 81 s on 16 vCPUs (AMD EPYC)."]}}